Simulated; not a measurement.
{"formula": "Ag2TeO3", "space_group": "P2_1/c", "property": "surface energy and band edges", "of": {"face": "(0 1 0)", "termination": "O, with Ag at 1.10 Å beneath it as cut"}, "method": {"name": "r²SCAN on a slab, with HSE06 for the band edges that are marked so", "program": "dft", "known_error": "In our tests on ten faces, ionisation energies were on average 0.4 eV off in HSE06 and 0.8 in r²SCAN, and up to 1.1 and 1.7 too low (MgO), and seven faces' affinities 0.3 and 0.4 eV off on average, and up to 0.9 and 1.2; the surface energy is untested."}, "notes": ["The cut isn't flat, but goes round some atoms.", "The slab is bare and stoichiometric. A learned potential (PET-OMat) chose its cut and starting positions, from which r²SCAN relaxed it, with its middle held. A reconstruction may have been missed.", "The values leave out spin–orbit coupling.", "The remaining notes are on the crystal's structure and ground state.", "r²SCAN puts Cu's and Ag's filled d levels too high, so such a compound's gap is typically 0.8 to 1.5 eV too narrow, and can close."], "values": {"surface_energy_J_per_m2": 0.38, "ionisation_energy_eV": 6.39, "electron_affinity_eV": 4.36, "ionisation_energy_hse06_eV": 7.18, "electron_affinity_hse06_eV": 4.06, "gap_at_face_eV": 2.04, "tensile_surface_stress_averaged_over_directions_N_per_m": 0.4, "outer_atoms_move_out_from_slab_middle_A": {"O": -0.16}}, "structure": {"cell": {"a": 4.912, "b": 10.467, "c": 7.149, "beta": 93.43}, "sites": [["Ag", "4e", 0.2635, 0.0737, 0.3861], ["Ag", "4e", 0.2625, 0.7521, 0.8867], ["Te", "4e", 0.2427, 0.0978, 0.8642], ["O", "4e", 0.1409, 0.611, 0.6277], ["O", "4e", 0.2424, 0.531, 0.1799], ["O", "4e", 0.2753, 0.2377, 0.6997]], "relaxed_in": "r²SCAN", "starting_structure": "a measured one from the Crystallography Open Database", "slab": {"atoms": 72, "thickness_A": 31.4, "surface_cell": {"a": 4.91, "b": 7.15, "gamma": 93.4}}}, "ground_state": {"method": "r²SCAN", "program": "dft", "energy_above_hull_meV_per_atom": 32, "magnetic_order": "none"}, "notes_on_the_results": {"notes": ["The cut breaks 22.8 Ag–O (2.54 to 2.72 Å) bonds per nm², besides 2.9 Ag–Ag (3.16 Å) contacts, for the two new faces together."]}, "run_times": {"this_property": ["The learned potential PET-OMat, first guess at the structure, which DFT may not use (24 atoms): 12 s on 4 vCPUs (AMD EPYC).", "The learned potential PET-OMat, screening and relaxations of candidate slabs, 3 runs (at most 128 atoms): from 3.6 min (1 face) to 16 min (16 faces) on 16 vCPUs, summing to 24 min.", "r²SCAN relaxation in a fixed cell (72 atoms, 6 k-points, cell with vacuum, 10 steps): 52 s on 16 vCPUs (AMD EPYC).", "r²SCAN single point, 4 runs: from 21 s (24 atoms, 30 k-points) to 2.4 min (72 atoms, 6 k-points, cell with vacuum) on 4 vCPUs (Intel Xeon), summing to 3.6 min.", "r²SCAN relaxation in a fixed cell, 6 runs (cell with vacuum): from 51 s (48 atoms, 8 k-points, 8 steps) to 3.8 min (72 atoms, 8 k-points, 16 steps) on 16 vCPUs, summing to 13 min.", "r²SCAN single point, 8 runs (cell with vacuum): from 12 s (48 atoms, 6 k-points) to 77 s (120 atoms, 6 k-points) on 16 vCPUs, summing to 4.2 min.", "r²SCAN single point (48 atoms, 3 k-points, cell with vacuum): 42 s on 4 vCPUs (Intel Xeon).", "r²SCAN single point with band energies, 3 runs (cell with vacuum): from 2.4 min (72 atoms, 10 k-points, bands at 22 k-points) to 2.6 min (120 atoms, 6 k-points, bands at 14 k-points) on 16 vCPUs (Intel Xeon), summing to 7.6 min.", "r²SCAN single point with band energies, 2 runs (24 atoms, bands at 1 k-point): 27 s (24 k-points) and 36 s (45 k-points) on 4 vCPUs (Intel Xeon).", "HSE06 single point with band energies (24 atoms, 45 k-points, bands at 1 k-point): 70 s on 16 vCPUs (AMD EPYC).", "HSE06 single point, 3 runs (cell with vacuum): from 55 s (48 atoms, 6 k-points) to 3.5 min (72 atoms, 4 k-points) on 16 vCPUs, summing to 5.8 min.", "Together these used 15 vCPU-hours.", "These runs were for 4 cuts of its faces together."]}}